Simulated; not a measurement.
{"formula": "Zn4Te3Se", "space_group": "P-43m", "property": "core-level shift in X-ray photoemission", "of": {"line": "Zn 2p", "reference": "zinc, in space group 194"}, "method": {"name": "r²SCAN without spin–orbit coupling, with a core electron taken out of one atom in a supercell of 32 atoms, and the valence electrons relaxed (ΔSCF). Our own script subtracts the reference crystal's result", "program": "VASP 6.6.1, with our DFT code and pydefect 0.10.1 for a charged supercell's images", "known_error": "In our tests on 31 lines of mostly covalent crystals with a gap and no oxygen or halogen, it missed the measured shifts by 0.3 eV on average, usually too high, and by about 0.9 in diamond, AlN and ZnS, while in ionic oxides most shifts were about 1 eV too high."}, "notes": ["The hole leaves the supercell charged. The screening part includes a correction of +0.29 eV for its periodic images, with the electrons' permittivity of 7.5 that our DFT code gives in r²SCAN.", "Counted from the valence band's top, as the known error's measurements of such crystals are too, a shift tells as much of that top as of the atom's charge. Counted from the Fermi level, as most spectra are, the line would lie higher by up to that top's real distance from the conduction band. The top is r²SCAN's, whose error differs between kinds of state, so a small shift between two crystals with unlike tops may be the functional's.", "If the valence band's top is mainly of the p states of Te, spin–orbit coupling would raise it, and the shift with it, by tenths of an eV.", "A positive shift is a higher binding energy than the reference's. The initial-state part is from the level's depth in the ground state, and the screening part is positive where the hole is screened less well than in the reference. Satellites, vibrations and surfaces are left out.", "The level's depth is from the crystal's own cell, and the screening part from two runs of the supercell with the same settings, with the hole and without. There the hole's atom is a species of its own, and the others may have softer PAW files.", "The reference was calculated at its measured structure.", "The remaining notes are on the crystal's structure and ground state.", "The gap in r²SCAN+rVV10 is typically 20 to 30% too narrow, by our tests.", "With spin–orbit coupling a gap in r²SCAN+rVV10 is usually too narrow, so it needn't be nearer the real one than the gap without."], "structure": {"cell": {"a": 5.974}, "sites": [["Zn", "4e", 0.2406, 0.2406, 0.2406], ["Te", "3c", 0, 0.5, 0.5], ["Se", "1a", 0, 0, 0]], "relaxed_in": "r²SCAN+rVV10", "starting_structure": "an ordered model of a disordered alloy, made by putting other elements into a structure from the Materials Project or the Crystallography Open Database and relaxing it with the learned potential PET-OMat"}, "values": {"binding_energy_from_the_valence_band_top_eV": 1021.56, "binding_energy_shift_eV": -0.24, "initial_state_part_eV": -1.16, "screening_part_eV": 0.93, "counted_from": "the valence band's top", "reference_counted_from": "the Fermi level"}, "ground_state": {"method": "r²SCAN+rVV10", "program": "our DFT code", "energy_above_hull_meV_per_atom": 18, "magnetic_order": "none"}, "run_times": {"this_property": ["Our DFT code, r²SCAN DFPT permittivity and Born charges with their ground state (8 atoms, 5×5×5 k-mesh, 5×5×5 k-mesh for the density and further k-points of its own for the field's response): 55 s on 4 vCPUs (AMD EPYC).", "pydefect, image-charge correction: 2 s on 4 vCPUs (AMD EPYC).", "Its runs, timed or not, include those on its reference."]}}